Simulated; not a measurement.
{"formula": "RbH", "space_group": "Fm-3m", "property": "Bader charges", "method": {"name": "r²SCAN+rVV10, with Bader's analysis of the density", "program": "our DFT code", "known_error": "In our tests on over 100 crystals, our DFT code's and VASP's mean charges of an element differed by 0.01 e in the median, and by about 0.3 e at most, in perchlorates, where our DFT code's match a calculation with all the electrons."}, "notes": ["A Bader charge is not an oxidation state: in a salt it's usually smaller, and in an alloy it also counts how the atoms share the space.", "Our own script averages the atoms' charges, and gives any maximum of the density on a bond between two like atoms of a non-metal or metalloid to those atoms.", "The remaining notes are on the crystal's structure and ground state.", "The gap in r²SCAN+rVV10 is typically 20 to 30% too narrow, by our tests."], "caution": "The crystal's structure or ground state is in some doubt; see the notes after the results.", "values": {"mean_charges_e": {"Rb": 0.77, "H": -0.77}, "mean_basin_volumes_Å3": {"Rb": 31.8, "H": 20.8}}, "structure": {"cell": {"a": 5.948}, "sites": [["Rb", "4a", 0, 0, 0], ["H", "4b", 0.5, 0.5, 0.5]], "relaxed_in": "r²SCAN+rVV10", "starting_structure": "a measured one, of the deuterated compound, from the Crystallography Open Database"}, "ground_state": {"method": "r²SCAN+rVV10", "program": "our DFT code", "energy_above_hull_meV_per_atom": 0, "magnetic_order": "none"}, "notes_on_the_results": {"notes": ["The remaining notes are on the crystal's structure and ground state.", "Learned potentials relaxed some other structures of this formula and put them higher, and DFT didn't calculate them, so one may still be lower."]}, "run_times": {"this_property": ["Our DFT code, r²SCAN+rVV10 single point with Bader charges (2 atoms, 9×9×9 k-mesh): 2 s on 4 vCPUs (AMD EPYC)."]}}